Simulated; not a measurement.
{"series": "Guests as interstitials at the coincidence interface of Al3Sc(111) with Ta-terminated WC-type TaN(0001)", "what_changes": "the guest", "about": "These values are gathered from the members' own records, and the series may have further members that aren't given here. A pair of members is compared in the methods that have both. The methods disagree on it if two put it in opposite orders, each by more than any stated margin, and it's otherwise too close to tell if one is within that margin. Signs are counted likewise. A percentage is null where the mean size is within the margin. Agreement between methods doesn't show that they're right.", "quantities": [{"quantity": "segregation energy, in eV: the guest's lowest form at the interface less its lowest in the bulk, so negative where it's bound", "methods_and_checks": ["r²SCAN relaxations, from a learned potential's search, with the other methods as single points on those structures, scaled to their own lattices. They're at 0 K, with one guest in a small periodic cell. A guest is kept to its named sort of site, in the bulk too, though it may prefer another. In our tests on 6 cases at interfaces, twice the area moved the lowest segregation energy by 0.04 eV on average (8% of the mean size, and at most 0.11 eV), and the change in the work of separation by 0.07 eV on average (8% of the mean size, and at most 0.18 eV). Harder searches on other potentials found a form over 0.05 eV lower, in the bulk or at the interface, in none of 20 random cases, and on the faces in 4 of 20. None of those tests had a compound wire or SiO2. An added guest in a conducting compound has many forms. Too few measurements could be compared to pass or fail our segregation energies at interfaces. Against the only one, a loosely measured enthalpy at Al's interface with Al₂O₃, r²SCAN bound the guest too weakly, by 57% of the measured size."], "members": [{"member": "B as an interstitial", "r²SCAN": -0.92, "PBEsol": -0.91, "RPBE": -0.76}, {"member": "C as an interstitial", "r²SCAN": -0.63, "PBEsol": -0.72, "RPBE": -0.61}, {"member": "N as an interstitial", "r²SCAN": -0.4, "PBEsol": -0.52, "RPBE": -0.35}, {"member": "O as an interstitial", "r²SCAN": -0.21, "PBEsol": -0.17, "RPBE": -0.1}, {"member": "F as an interstitial", "r²SCAN": -0.29, "PBEsol": -0.24, "RPBE": -0.25}], "agreement": {"margin": 0.05, "all methods": {"on_each_member's_sign": {"agree": 5, "disagree": 0}, "on_each_pair's_order": {"agree": 10, "disagree": 0}}, "PBEsol against r²SCAN": {"on_each_member's_sign": {"agree": 5, "disagree": 0}, "on_each_pair's_order": {"agree": 10, "disagree": 0}, "mean_difference": -0.022, "mean_absolute_difference_as_percent_of_the_mean_size": 12.7, "mean_absolute_difference_in_changes_between_members_as_percent_of_their_mean_size": 26.7}, "RPBE against r²SCAN": {"on_each_member's_sign": {"agree": 5, "disagree": 0}, "on_each_pair's_order": {"agree": 10, "disagree": 0}, "mean_difference": 0.076, "mean_absolute_difference_as_percent_of_the_mean_size": 15.5, "mean_absolute_difference_in_changes_between_members_as_percent_of_their_mean_size": 19.9}}}, {"quantity": "change in the ideal work of separation, in eV for each guest, when the interface is parted into two free faces, with the guest on the face of the wire", "methods_and_checks": ["r²SCAN relaxations, from a learned potential's search, with the other methods as single points on those structures, scaled to their own lattices. They're at 0 K, with one guest in a small periodic cell. A guest is kept to its named sort of site, in the bulk too, though it may prefer another. In our tests on 6 cases at interfaces, twice the area moved the lowest segregation energy by 0.04 eV on average (8% of the mean size, and at most 0.11 eV), and the change in the work of separation by 0.07 eV on average (8% of the mean size, and at most 0.18 eV). Harder searches on other potentials found a form over 0.05 eV lower, in the bulk or at the interface, in none of 20 random cases, and on the faces in 4 of 20. None of those tests had a compound wire or SiO2. An added guest in a conducting compound has many forms. This sort missed its lab check, of the sign of a guest's effect on adhesion. With the guest in the lowest form that counted on either face, r²SCAN (in some cases r²SCAN+rVV10) had the right sign in 12 of 13 cases where it lowers a measured adhesion, and in 6 of 11 where it raises one (3 of 11 before we found values on oxides' faces unsound, and stopped counting them). With the guest kept on the wire's face those were 9 of 13 and 9 of 11. Most of the measurements are loose, and a bare face can be far more reactive than a real one."], "members": [{"member": "B as an interstitial", "note": "In r²SCAN, on the faces, the cell without the guest is magnetic, which may be an artefact. The clean Al3Sc parts more easily within itself, so this isn't where the joint would break, and its own atoms may also gain by staying on the other face.", "r²SCAN": -0.11, "PBEsol": 0.04, "RPBE": 0.0}, {"member": "C as an interstitial", "note": "A form on the faces that relaxed about 0.6 eV lower isn't counted, since in it the guest has sunk into the other material, or displaced one of its atoms. In r²SCAN, on the faces, the cell without the guest is magnetic, which may be an artefact. The clean Al3Sc parts more easily within itself, so this isn't where the joint would break, and its own atoms may also gain by staying on the other face.", "r²SCAN": -0.03, "PBEsol": 0.09, "RPBE": 0.05}, {"member": "N as an interstitial", "note": "In r²SCAN, on the faces, the cell without the guest is magnetic, which may be an artefact. The clean Al3Sc parts more easily within itself, so this isn't where the joint would break, and its own atoms may also gain by staying on the other face.", "r²SCAN": -0.32, "PBEsol": 0.02, "RPBE": -0.39}, {"member": "O as an interstitial", "note": "In r²SCAN, on the faces, the cell without the guest is magnetic, which may be an artefact. The clean Al3Sc parts more easily within itself, so this isn't where the joint would break, and its own atoms may also gain by staying on the other face.", "r²SCAN": -1.47, "PBEsol": -1.45, "RPBE": -1.48}, {"member": "F as an interstitial", "note": "In r²SCAN, on the faces, the cell without the guest is magnetic, which may be an artefact. The clean Al3Sc parts more easily within itself, so this isn't where the joint would break, and its own atoms may also gain by staying on the other face.", "r²SCAN": -2.27, "PBEsol": -2.23, "RPBE": -2.24}], "agreement": {"margin": 0.05, "all methods": {"on_each_member's_sign": {"agree": 2, "disagree": 0, "too_close_to_tell": 3}, "on_each_pair's_order": {"agree": 8, "disagree": 0, "too_close_to_tell": 2}}, "PBEsol against r²SCAN": {"on_each_member's_sign": {"agree": 2, "disagree": 0, "too_close_to_tell": 3}, "on_each_pair's_order": {"agree": 8, "disagree": 0, "too_close_to_tell": 2}, "mean_difference": 0.134, "mean_absolute_difference_as_percent_of_the_mean_size": 16.0, "mean_absolute_difference_in_changes_between_members_as_percent_of_their_mean_size": 12.8}, "RPBE against r²SCAN": {"on_each_member's_sign": {"agree": 3, "disagree": 0, "too_close_to_tell": 2}, "on_each_pair's_order": {"agree": 9, "disagree": 0, "too_close_to_tell": 1}, "mean_difference": 0.028, "mean_absolute_difference_as_percent_of_the_mean_size": 7.1, "mean_absolute_difference_in_changes_between_members_as_percent_of_their_mean_size": 7.7}}}, {"quantity": "change in the ideal work of separation, in eV for each guest, when the interface is parted into two free faces, with the guest on the face of the other material", "methods_and_checks": ["r²SCAN relaxations, from a learned potential's search, with the other methods as single points on those structures, scaled to their own lattices. They're at 0 K, with one guest in a small periodic cell. A guest is kept to its named sort of site, in the bulk too, though it may prefer another. In our tests on 6 cases at interfaces, twice the area moved the lowest segregation energy by 0.04 eV on average (8% of the mean size, and at most 0.11 eV), and the change in the work of separation by 0.07 eV on average (8% of the mean size, and at most 0.18 eV). Harder searches on other potentials found a form over 0.05 eV lower, in the bulk or at the interface, in none of 20 random cases, and on the faces in 4 of 20. None of those tests had a compound wire or SiO2. An added guest in a conducting compound has many forms. This sort missed its lab check, of the sign of a guest's effect on adhesion. With the guest in the lowest form that counted on either face, r²SCAN (in some cases r²SCAN+rVV10) had the right sign in 12 of 13 cases where it lowers a measured adhesion, and in 6 of 11 where it raises one (3 of 11 before we found values on oxides' faces unsound, and stopped counting them). With the guest kept on the wire's face those were 9 of 13 and 9 of 11. Most of the measurements are loose, and a bare face can be far more reactive than a real one."], "members": [{"member": "B as an interstitial", "note": "In r²SCAN, on the faces, the cell without the guest is magnetic, which may be an artefact. The clean Al3Sc parts more easily within itself, so this isn't where the joint would break, and its own atoms may also gain by staying on the other face.", "r²SCAN": -0.54, "PBEsol": -0.09, "RPBE": -0.47}, {"member": "C as an interstitial", "note": "A form on the faces that relaxed about 0.6 eV lower isn't counted, since in it the guest has sunk into the other material, or displaced one of its atoms. In r²SCAN, on the faces, the cell without the guest is magnetic, which may be an artefact. The clean Al3Sc parts more easily within itself, so this isn't where the joint would break, and its own atoms may also gain by staying on the other face.", "r²SCAN": -0.68, "PBEsol": -0.33, "RPBE": -0.68}, {"member": "N as an interstitial", "note": "In r²SCAN, on the faces, the cell without the guest is magnetic, which may be an artefact. The clean Al3Sc parts more easily within itself, so this isn't where the joint would break, and its own atoms may also gain by staying on the other face.", "r²SCAN": -1.77, "PBEsol": -1.41, "RPBE": -1.81}, {"member": "O as an interstitial", "note": "In r²SCAN, on the faces, the cell without the guest is magnetic, which may be an artefact. The clean Al3Sc parts more easily within itself, so this isn't where the joint would break, and its own atoms may also gain by staying on the other face.", "r²SCAN": -2.36, "PBEsol": -2.35, "RPBE": -2.34}, {"member": "F as an interstitial", "note": "In r²SCAN, on the faces, the cell without the guest is magnetic, which may be an artefact. The clean Al3Sc parts more easily within itself, so this isn't where the joint would break, and its own atoms may also gain by staying on the other face.", "r²SCAN": -2.77, "PBEsol": -2.62, "RPBE": -2.55}], "agreement": {"margin": 0.05, "all methods": {"on_each_member's_sign": {"agree": 5, "disagree": 0}, "on_each_pair's_order": {"agree": 10, "disagree": 0}}, "PBEsol against r²SCAN": {"on_each_member's_sign": {"agree": 5, "disagree": 0}, "on_each_pair's_order": {"agree": 10, "disagree": 0}, "mean_difference": 0.264, "mean_absolute_difference_as_percent_of_the_mean_size": 16.3, "mean_absolute_difference_in_changes_between_members_as_percent_of_their_mean_size": 17.8}, "RPBE against r²SCAN": {"on_each_member's_sign": {"agree": 5, "disagree": 0}, "on_each_pair's_order": {"agree": 10, "disagree": 0}, "mean_difference": 0.054, "mean_absolute_difference_as_percent_of_the_mean_size": 4.3, "mean_absolute_difference_in_changes_between_members_as_percent_of_their_mean_size": 9.6}}}]}